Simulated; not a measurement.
{"material": "amorphous Ta₅₀Y₅₀ oxide", "nominal_atomic_percent": {"O": 66.67, "Ta": 16.67, "Y": 16.67}, "how_its_cells_were_made": "The learned potential PET-MAD-S 1.6 cooled 6 melts of about 102 atoms (starting temperature 4100 to 4400 K) at 89 to 98 K/ps, with its pressure corrected to DFT's, to 45% of their starting temperature, and then to 300 K in a few ps. VASP, in r²SCAN+rVV10 without spin, then relaxed each glass's atoms and volume at 0 K. Springs kept the hot anions from pairing. So fast a quench leaves more disorder than a real glass has, and the composition may really crystallise or unmix.", "cell": "Number 1 of 6. One cell's values scatter about the glass's.", "atoms_in_the_cell": {"O": 68, "Ta": 17, "Y": 17}, "structure": {"method": "A learned potential's quench, last relaxed in r²SCAN+rVV10 by our DFT code.", "cubic_cell_side_angstrom": 11.034, "positions_angstrom": {"O": [[7.9, 10.9, 4.4], [7.15, 4.13, 0.81], [0.08, 0.12, 10.77], [7.43, 5.07, 6.5], [6.23, 9.28, 1.69], [9.15, 2.03, 0.8], [2.97, 0.53, 1.71], [3.85, 7.47, 4.39], [1.67, 4.1, 2.21], [0.55, 1.56, 2.16], [2.04, 3.51, 7.2], [5.41, 10.0, 7.78], [3.66, 5.05, 0.4], [10.62, 1.02, 7.07], [7.81, 9.16, 9.38], [2.09, 9.38, 5.07], [1.14, 6.57, 4.68], [10.94, 5.72, 7.39], [2.26, 9.73, 10.76], [0.41, 8.95, 2.99], [10.24, 10.15, 5.41], [4.15, 3.04, 2.28], [5.52, 8.33, 10.47], [10.68, 6.3, 2.11], [0.38, 7.41, 9.86], [8.04, 7.78, 2.25], [4.64, 0.45, 10.07], [2.53, 2.56, 0.14], [1.53, 4.83, 9.59], [5.02, 4.22, 6.41], [4.14, 3.37, 9.25], [10.08, 3.88, 2.74], [8.28, 10.56, 7.13], [0.24, 2.62, 9.38], [2.3, 1.8, 4.18], [7.82, 2.19, 6.33], [5.66, 0.87, 1.82], [5.11, 1.61, 7.62], [7.84, 2.18, 3.31], [9.18, 0.83, 9.43], [5.46, 2.0, 4.56], [3.15, 0.39, 6.43], [5.28, 10.15, 4.19], [6.8, 2.35, 9.89], [8.46, 7.21, 7.6], [3.01, 7.26, 10.24], [10.26, 1.56, 4.56], [3.02, 4.66, 4.76], [2.15, 1.06, 8.77], [5.56, 5.54, 4.15], [5.21, 7.33, 6.62], [2.14, 6.47, 2.41], [7.37, 10.81, 0.08], [7.97, 6.87, 10.76], [2.77, 6.28, 6.81], [3.05, 9.28, 8.08], [9.88, 7.57, 5.38], [5.35, 6.6, 1.53], [9.58, 0.02, 2.24], [5.65, 5.82, 9.28], [9.39, 9.21, 0.52], [0.42, 9.79, 8.45], [9.73, 4.72, 0.0], [8.33, 5.45, 4.04], [8.3, 4.23, 8.95], [2.99, 9.0, 2.26], [7.32, 8.0, 4.97], [0.26, 4.25, 4.98]], "Ta": [[4.69, 6.49, 10.76], [1.28, 5.1, 6.37], [0.1, 0.86, 8.92], [2.25, 3.16, 9.4], [1.8, 8.67, 9.37], [7.53, 8.61, 0.33], [2.03, 8.11, 3.61], [3.97, 0.25, 8.25], [8.31, 6.56, 5.61], [2.4, 2.21, 2.31], [6.24, 0.65, 3.56], [8.9, 0.77, 5.85], [9.21, 0.07, 0.29], [0.59, 5.21, 3.33], [9.72, 2.06, 2.8], [4.34, 5.88, 5.73], [8.35, 3.39, 10.66]], "Y": [[5.91, 7.89, 3.29], [3.92, 5.15, 2.63], [9.63, 5.97, 9.16], [6.41, 7.85, 8.39], [1.1, 10.42, 1.51], [9.79, 8.97, 7.22], [4.44, 10.12, 0.82], [6.98, 3.77, 4.8], [3.67, 2.54, 5.81], [7.04, 0.23, 8.88], [4.91, 2.51, 0.2], [4.12, 9.25, 5.94], [1.37, 5.95, 0.31], [9.31, 9.1, 3.64], [8.59, 5.72, 1.76], [6.24, 3.81, 8.19], [1.09, 0.31, 5.43]]}}, "density": {"method": "The volume that VASP's r²SCAN+rVV10 gave after the learned potential's quench.", "known_error": "It was 4% from the measured density (root mean square) in 45 oxide glasses and dense films.", "g_per_cm3": 7.02}, "thermal_conductivity": {"method": "Calculated by the harmonic theory of Allen and Feldman, in r²SCAN+rVV10 without spin, by our plane-wave PAW DFT code. That relaxed the cell's atoms again at its volume, to 0.003 eV/Å, and found its force constants by perturbation theory, at 500 eV and Γ. They were interpolated to 4×4×4 wavevectors, with the long-ranged forces of the Born charges. A mode's diffusivity sums its couplings to the others by the heat flux, and we gave that sum's delta function a Gaussian's standard deviation of 1 meV, which is four spacings of the lower half of the modes. The modes have Bose–Einstein statistics, and the structure is frozen at every temperature. Anharmonicity, the long free paths of sound waves, any electrons' heat and a film's interfaces are left out.", "known_error": "It usually reads low, and it failed its check on films. For about 55 bulk oxide glasses at room temperature, it gave a median 0.8 of the measured value, and 0.65 to 1.1 for eight in ten. About a quarter of those were measured as diffusivities, which we multiplied by our own heat capacities. For 19 oxide and nitride films the median was 0.8 too, but that range was 0.5 to 1.6, and it predicted the changes between one laboratory's films no better than assuming none. In–Zn and In–Ga–Zn oxides read 0.45 to 0.75, and no oxide of Hf or Zr could be checked. Other temperatures are nearly unchecked, and the cold values can be much lower still, as Si₃N₄'s was at 100 K.", "at_300_k_w_per_m_k": 0.787, "along_x_y_and_z_at_300_k_w_per_m_k": [0.769, 0.769, 0.825], "by_temperature_w_per_m_k": {"100 K": 0.408, "150 K": 0.554, "200 K": 0.659, "250 K": 0.734, "300 K": 0.787, "400 K": 0.854, "500 K": 0.892, "600 K": 0.914}}, "dielectric_response": {"method": "Perturbation theory in r²SCAN+rVV10 by our DFT code, on a shifted 2×2×2 mesh, with the ions' part from the harmonic modes at Γ. One soft mode can dominate that part in a cell.", "known_error": "These weren't themselves checked against measurements. In 356 oxide cells both constants were a median 2% above those of a method in VASP, whose static constant erred by about 25% against measured oxides. That one was 1.6 to 1.8 times too high for five of nine films with much La or Zr, and only 0.4 to 0.6 of the four highest measured constants, those of Nb₂O₅, SrTa₂O₆, LaLuO₃ and a bismuth borate.", "electronic_dielectric_constant": 4.2, "static_dielectric_constant": 21.9, "mean_born_charges_e": {"O": -2.42, "Ta": 5.68, "Y": 3.99}}, "run_times": ["r²SCAN+rVV10 relaxation, perturbation theory with a field and Allen–Feldman sums in our DFT code (102 atoms): 546 s on 16 vCPUs (AMD EPYC)."]}